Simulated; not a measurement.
{"material": "amorphous W₇₃Ni₂₇", "family": "amorphous metals", "design": {"base": "W", "second": "Ni", "second_percent": 27, "third": null, "third_percent": 0, "fourth": null, "fourth_percent": 0}, "nominal_atomic_percent": {"Ni": 27.0, "W": 73.0}, "method": "The learned potential PET-MAD-S 1.6 cooled 6 melts of about 100 atoms (starting temperature 2600 to 2800 K) at 20 to 22 K/ps, with its pressure corrected to DFT's, to 45% of their starting temperature, and then to 300 K in a few ps. r²SCAN then relaxed each glass's atoms and volume at 0 K. So fast a quench leaves more disorder than a real glass has, and the composition may really crystallise or unmix. VASP then calculated the cells in r²SCAN at one k-point, without spin. A cell counts as relaxed if no force is over 0.15 eV/Å. For the moduli, our DFT code relaxed the atoms of each cell further, to a tolerance of 0.01 eV/Å, in r²SCAN at one k-point, at VASP's volume and with spin treated as in VASP. In the cells that gave moduli, no atom moved by more than 0.07 Å. Our DFT code then relaxed the atoms again under each of six strains, at ±1%. A cell gives no moduli if an atom then moves by over 0.15 Å. The cells that stay elastic may be stiffer than the others. One k-point is coarse for a metal, so a finer mesh could move the moduli either way. The moduli are Voigt's averages, an upper bound. Neighbours are counted within the mean of their solid-angle shells, and their means are over the atoms. The mean bond length averages each kind of bond's median. The formation energy is from the elements' crystals and molecules, whose runs had their own cutoff and k-meshes, with no correction.", "check_against_measurements": {"summary": "Against measurements on amorphous metals, this method's mean error, and its root-mean-square error in a change, were: density 3% high and 9% (31 cases); Young's modulus 9% low and 17% (58 cases, and 2 with no value). Over amorphous materials of all sorts, they were 1% high and 2% for 50 bond lengths, and 1% high and 13% for 53 coordination numbers. No formation energy or thermal conductivity was compared. Magnetisations were compared almost only for alloys rich in Fe, Co and Ni. The spins start parallel, so a dilute alloy can keep a moment here and really be no ferromagnet, as Co₄₅Y₅₅ did, with 0.12 T. Moduli for which DFT relaxed the atoms under strain, as here, weren't compared with measurements. In those that were, a learned potential proposed how the atoms shift, which relaxes them less fully, and so gives stiffer values. So this record's method is probably further below measured moduli, on average, than that comparison shows.", "properties": {"density": {"bar": "missed, with an error in a change of 9%, against a bar of 5.5% and 80% for predicting no change", "least_change_taken_as_resolved": "10%"}, "Young's modulus": {"bar": "unchecked", "least_change_taken_as_resolved": "22%"}}}, "density_g_per_cm3": {"mean": 16.897, "standard_error": 0.003, "cells": 5}, "youngs_modulus_gpa": {"mean": 181.346, "standard_error": 5.481, "cells": 4}, "mean_coordination": {"mean": 12.604, "standard_error": 0.035, "cells": 5}, "mean_bond_length_angstrom": {"mean": 2.772, "standard_error": 0.003, "cells": 5}, "formation_energy_ev_per_atom": {"mean": 0.295, "standard_error": 0.005, "cells": 5}, "reuss_lower_bound_on_youngs_modulus_gpa": 171.102, "neighbours": {"Ni": {"Ni": {"number": 2.385, "median_distance_angstrom": 2.514}, "W": {"number": 8.911, "median_distance_angstrom": 2.667}}, "W": {"Ni": {"number": 3.296, "median_distance_angstrom": 2.667}, "W": {"number": 9.792, "median_distance_angstrom": 2.866}}}, "notes_on_the_results": {"remarks": ["Cell 1 gave no elastic constants. An atom moved by over 0.15 Å under a strain of 1%, which doesn't count as elastic.", "Cell 4 gave no relaxation. The relaxation stalled."]}, "run_times": ["tight r²SCAN relaxation in our DFT code, 5 runs (100 atoms): 28 to 47 s each on 16 vCPUs (AMD EPYC, Intel Xeon).", "r²SCAN relaxations in our DFT code at a strain of each sign, 25 runs (100 atoms): 56 to 152 s each on 16 vCPUs (AMD EPYC, Intel Xeon)."]}